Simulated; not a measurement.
{"formula": "BiMn2OsO8", "space_group": "Cmmm", "property": "Mössbauer parameters", "of": {"nucleus": "189Os"}, "method": {"name": "r²SCAN", "program": "dft", "known_error": "In our tests its isomer shifts missed 5 measured ones by 0.18 mm/s on average, of a range of 5.3."}, "notes": ["The parameters are for atoms at rest. They are calculated with harder PAW data than usual. Velocities are for the γ ray of 36.2 keV. They are calculated without the U, on the structure and in the magnetic order that r²SCAN+U gave. The coupling is eQVzz, for the ground level's tabulated quadrupole moment Q of +860 mb (Stone, IAEA, INDC(NDS)-0833, 2021).", "The hyperfine field rests on the calculated magnetic order, leaves out its orbital and dipolar parts, which can be as large, and isn't given as a value. It has hardly been tested at this nucleus, and may be several times off.", "The isomer shift is against a source of ¹⁸⁹Ir, from the density at the nucleus by a straight line that is fitted to the measured shifts of 5 sites. So few sites, none of them in an alloy, make the known error itself unsure, and three of them are complex ions, which we calculated in salts of our own choice. We haven't compared this nucleus's calculated couplings with measured ones.", "Spin–orbit coupling is left out, which can move the gradients at and beside Bi and Os. In our tests it moved some heavy elements' by next to nothing, and Bi's in Bi₂Se₃ by over half.", "The gradients are those of the magnetic state, whose order, uneven filling of the orbitals or slight distortion can give a site a gradient or an asymmetry that the structure's symmetry forbids.", "The gradient at Os depends on how its open d shell is filled, which spin–orbit coupling, left out here, can change. In our tests on four salts of Fe with nearly degenerate d orbitals, the splittings were mostly 1.6 to 3 times too large.", "The remaining notes are on the crystal's structure and ground state.", "The magnetic orders were compared without spin–orbit coupling, which is strong on Os, and can change which is lowest.", "r²SCAN+U can choose the wrong magnetic order, or give one to a crystal that really has none."], "caution": "The crystal's structure or ground state is in some doubt; see the notes after the results.", "values": {"sites": {"Os": {"isomer_shift_mm_per_s": -0.65, "contact_hyperfine_field_T": null}}}, "structure": {"cell": {"a": 6.537, "b": 6.464, "c": 6.504}, "sites": [["Bi", "2a", 0, 0, 0], ["Mn", "4l", 0, 0.5, 0.2551], ["Os", "2d", 0, 0, 0.5], ["O", "4g", 0.3199, 0, 0], ["O", "4h", 0.2842, 0, 0.5], ["O", "8n", 0, 0.1999, 0.2756]], "relaxed_in": "r²SCAN+U (U = 1.7 eV on Mn)", "starting_structure": "a calculated one from the Alexandria database"}, "ground_state": {"method": "r²SCAN+U", "program": "dft", "energy_above_hull_meV_per_atom": 94, "magnetic_order": "antiferromagnetic", "kind_of_order_is_decided_in_this_method": false}, "notes_on_the_results": {"notes": ["At Os the calculation gives a contact hyperfine field of size 39.6 T.", "By Löwdin's projections, Os's d orbitals hold 5.70 electrons, and dxy + dx²−y² − (dxz + dyz)/2 − dz² is −0.35, with z along the axis of Vzz. These counts move charge from anions to cations, so they compare only between sites with like neighbours, and to about 0.03 electron. A positive imbalance makes Vzz more positive, but uneven p orbitals, which aren't counted, often outweigh it.", "The remaining notes are on the crystal's structure and ground state.", "The electrons with a U may settle in several states, and this is the lowest that a search found in this cell.", "The crystal comes out as a metal with its U, which suits insulators: a U favours moments, and an order of charges or orbitals that would open a gap can be missed."]}, "run_times": {"this_property": ["r²SCAN single point (24 atoms, 36 k-points, spin-polarised): 43 s on 4 vCPUs (Intel Xeon).", "r²SCAN single point, 2 runs (24 atoms, 320 k-points, spin-polarised): 87 to 99 s each on 16 vCPUs (Intel Xeon).", "r²SCAN single point with electric field gradients, 2 runs (24 atoms, spin-polarised, 800 eV cutoff): 2.7 min (320 k-points) and 4.3 min (686 k-points) on 16 vCPUs (Intel Xeon).", "Together these used 2.8 vCPU-hours."]}}